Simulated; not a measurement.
{"formula": "In2MoO6", "space_group": "P4_2/mnm", "property": "electronic permittivity and Born charges", "method": {"name": "HSE06 perturbation theory, with the ions held, on the structure from r²SCAN", "program": "dft", "known_error": "In our tests of HSE06 on 19 crystals without moments, the electronic permittivity was typically 2% from the measured one, and at worst 35% too low."}, "notes": ["The indices and the reflectance, at normal incidence, hold well below the gap and above the vibrations, and the polarisability is by Clausius and Mossotti's relation. A single permittivity is a mean over directions, and the single index and the reflectance follow from the mean electronic permittivity. The principal indices are listed lowest first, and the birefringence is their spread.", "Tensors have x along a and y in the plane of a and b, and a Born tensor is that of the atom at its site's listed position, with a row for each direction of the field. An element's sites are numbered in the structure's order.", "The structure's stability wasn't tested in HSE06.", "The remaining notes are on the crystal's structure and ground state.", "The gap in r²SCAN is typically 20 to 30% too narrow, by our tests."], "caution": "Some of these results are doubtful; see the notes after them.", "structure": {"cell": {"a": 4.815, "c": 9.549}, "sites": [["In", "4e", 0, 0, 0.3354], ["Mo", "2a", 0, 0, 0], ["O", "4f", 0.2827, 0.2827, 0], ["O", "8j", 0.3118, 0.3118, 0.3505]], "relaxed_in": "r²SCAN", "starting_structure": "a calculated one from the Alexandria database"}, "values": {"electronic_permittivity": 5.2, "refractive_index": 2.28, "principal_refractive_indices": [2.243, 2.243, 2.356], "birefringence": 0.113, "reflectance_below_the_gap": 0.152, "electronic_polarisability_Å3_per_formula_unit": 15.4, "electronic_permittivity_tensor": [[5.03, 0, 0], [0, 5.03, 0], [0, 0, 5.55]], "born_charges_e": [{"site": "In", "mean": 3.99, "tensor": [[3.83, 0.4, 0], [0.4, 3.83, 0], [0, 0, 4.3]]}, {"site": "Mo", "mean": 8.73, "tensor": [[8.39, 0.67, 0], [0.67, 8.39, 0], [0, 0, 9.41]]}, {"site": "O1", "mean": -2.79, "tensor": [[-3.35, -2.02, 0], [-2.02, -3.35, 0], [0, 0, -1.66]]}, {"site": "O2", "mean": -2.78, "tensor": [[-2.34, -1.0, -1.1], [-1.0, -2.34, -1.1], [-0.92, -0.92, -3.67]]}]}, "ground_state": {"method": "r²SCAN", "program": "dft", "energy_above_hull_meV_per_atom": 79, "magnetic_order": "none"}, "notes_on_the_results": {"notes": ["Where the gap without exact exchange is narrow or closed, as it is here, HSE06's electronic permittivity can be far off."]}, "run_times": {"this_property": ["HSE06 single point (18 atoms, 75 k-points): 25 s on 16 vCPUs (AMD EPYC).", "HSE06 DFPT permittivity and Born charges with their ground state (18 atoms, 75 k-points, 144-point k-mesh for the field's response in a reduced basis, 18-point k-mesh for the exact exchange in that response): 30 min on 32 vCPUs (AMD EPYC).", "Together these used 16 vCPU-hours."]}}